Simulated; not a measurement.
{"material": "amorphous Nd₀.₇P₀.₃O₁.₈ on GaN", "family": "amorphous insulators on GaN and silicon carbide", "design": {"channel": "GaN", "host": "Nd", "guest": "P", "share": 0.3, "nitrogen": 0}, "what": "band alignment of amorphous Nd₀.₇P₀.₃O₁.₈ on GaN(0001)", "method": "The line-up is the mean of 10 stacks in r²SCAN, and the insulator's edges are the median of 6 vibrating cells in dielectric-dependent PBE0. All were quenched with the learned potential PET-MAD. The channel's edges are HSE06's, with spin–orbit coupling. The code is our DFT code, but for the channel's lattice and spin–orbit shift and the permittivity, which are VASP's. The interfaces are abrupt, with no interlayer. A stack has a gap if r²SCAN gives it over 0.3 eV at its one k-point. The others are averaged in, and the barriers are unsound if they are the majority. The optical permittivity is from r²SCAN in VASP.", "check_against_measurements": {"summary": "Barriers for holes were compared with 18 photoemission values from three groups, mostly of simple oxides on GaN. A change of insulator within one group's values was 0.63 eV off, against 1.03 eV for predicting no change, but among the metal oxides alone it was hardly better than predicting no change. Barriers for electrons failed the same check (1.6 eV off, no better than no change), and oxynitrides, the interface's own dipole and the other properties are unchecked.", "properties": {"barrier for holes": {"bar": "missed, with an error in a change of 0.63 eV, where 0.5 was allowed and predicting no change gives 1.03", "least_change_taken_as_resolved": "0.65 eV"}}, "failed": {"barrier for electrons": "an error in a change of 1.63 eV, against a bar of 0.50 and 1.60 for predicting no change"}}, "known_limit": "Against 12 measured cases on GaN and SiC, ten of this method's conduction edges were within about 0.8 eV, as often high as low. MgO's was about 3 eV too low, and that of an oxide of Al and Ti 1.5 eV too high. So a change in the barrier for electrons between insulators was no better than predicting none. Where our DFT code holds a lanthanide's 4f shell in the core, it uses pslibrary's PAW files with an added f projector. That projector was set by agreement with VASP, so a repeat in VASP isn't wholly independent.", "caveats": ["The learned potential treated Nd as La. DFT has Nd with its 4f shell in the core, so the edges leave out any 4f levels.", "By our own rule, a cell is partly crystallised if its cations' strongest Bragg peak is over half a perfect crystal's. Glassy ones have 0.15 to 0.4 of it, and some lie between.", "The hybrid's gaps of these glasses can miss those of real films by about 2 eV either way. Silica's is 9.9 eV against a measured 8.9 (Afanas'ev and Stesmans, 2000), and MgO's barriers on GaN are 2.3 eV for holes and 0.1 for electrons, against a measured 1.2 and 2.8 (Supardan and colleagues, 2019)."], "percent_of_stacks_with_a_gap": 100.0, "channel_gap_ev": 3.154, "values": {"electron_barrier_ev": 2.691, "hole_barrier_ev": 0.513, "insulator_gap_ev": 6.358, "density_g_cm3": 5.494, "optical_permittivity": 3.386}, "standard_errors_of_sampling": {"electron_barrier_ev": 0.221, "hole_barrier_ev": 0.223, "insulator_gap_ev": 0.109, "density_g_cm3": 0.068, "optical_permittivity": 0.037}, "partly_crystallised_but_counted_with_the_rest": {"stacks": "0 of 10", "cells_of_the_glass": "0 of 6"}, "definitions": "The barrier for holes is the channel's valence edge less the insulator's, and that for electrons is the insulator's conduction edge less the channel's. By our own rule, the glass's valence edge passes over one filled level for every 20 anions, which in oxides usually puts it 0.2 to 0.7 eV under the highest, and with nitrogen can put it further. Its conduction edge passes over up to as many empty levels that are spread over fewer than ten atoms.", "run_times": ["r²SCAN and HSE06 on the channel's crystal in our DFT code (4 atoms): 11 s on 16 vCPUs (Intel Xeon).", "melt, quench and vibrations of the glass with PET-MAD, 6 runs (101 atoms): 1,680 to 4,231 s each on 4 vCPUs (AMD EPYC).", "r²SCAN relaxation of the glass in our DFT code, 6 runs (101 atoms): 338 to 724 s each on 16 vCPUs (Intel Xeon).", "levels of the glass in our DFT code, once with HSE06 and twice with dielectric-dependent PBE0, 6 runs (101 atoms): 313 to 523 s each on 16 vCPUs (Intel Xeon).", "melt and quench of the insulator on the channel with PET-MAD, 10 runs (278 atoms): 534 to 1,595 s each on 16 vCPUs (AMD EPYC, Intel Xeon).", "r²SCAN relaxation of the stack in our DFT code, 10 runs (368 atoms): 575 to 1,674 s each on 16 vCPUs (Intel Xeon)."]}